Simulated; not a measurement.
{"formula": "KMgInCl6", "space_group": "P-31c", "property": "refractive index and optical absorption", "method": {"name": "r²SCAN+rVV10 by independent particles, moved to HSE06's gap, without excitons, local fields, phonons or spin–orbit coupling", "program": "dft", "known_error": "In our tests on 54 crystals with direct gaps over 1.2 eV, it missed the refractive index measured below the gap by 3% on average, while Abbe numbers were about a quarter too high, and absorption near the edge was often only half the measured."}, "notes": ["The onsets rest on HSE06's gap, which is too narrow in such halides, and leave out excitons, which lower a real edge and so take back part of that error. In our tests on five, that gap lay from 1.5 eV under the measured edge of absorption to 0.3 above it.", "The remaining notes are on the crystal's structure and ground state.", "The gap of a halide in r²SCAN+rVV10 is typically 25 to 35% too narrow, by our tests."], "values": {"refractive_index_at_long_wavelengths": 1.68, "electronic_permittivity": 2.82, "refractive_index_at_589_nm": 1.7, "refractive_index_at_589_nm_by_polarisation": {"across c": 1.71, "along c": 1.69}, "birefringence_at_long_wavelengths": 0.016, "birefringence_at_589_nm": 0.018, "abbe_number": 41, "onset_of_direct_absorption_at_1_per_μm_eV": 5.46, "onset_above_band_gap_eV": 0.06, "onset_of_direct_absorption_at_10_per_μm_eV": 5.68, "direct_absorption_at_589_nm_per_μm": 0, "efficiency_of_an_ideal_solar_cell_0.5_μm_thick_by_direct_absorption_percent": 0.0}, "structure": {"cell": {"a": 6.511, "c": 13.451}, "sites": [["K", "2b", 0, 0, 0], ["Mg", "2c", "1/3", "2/3", 0.25], ["In", "2d", "2/3", "1/3", 0.25], ["Cl", "12i", 0.0027, 0.3707, 0.143]], "relaxed_in": "r²SCAN+rVV10", "starting_structure": "a calculated one from the Alexandria database"}, "ground_state": {"method": "r²SCAN+rVV10", "program": "dft", "energy_above_hull_meV_per_atom": 0, "magnetic_order": "none"}, "notes_on_the_results": {"notes": ["Every transition is moved up by 0.82 eV, which makes the least direct gap 5.40 eV, as in HSE06. That is also its band gap.", "The transition across r²SCAN+rVV10's least direct gap, at Γ, is weak: its Kane energy 2|p|²/m is 0.52 eV, as a mean over polarisations (0.78 across c and 0.00 along c). That is summed over the 2 transitions within about 0.03 eV of the lowest. The first transition at that point whose mean Kane energy is 1 eV or more lies 0.12 eV higher.", "Some polarisation reaches 1 per μm at 5.44 eV, and at 5.54 eV all of them do, a spread of 0.09 eV. By axis, it is first reached at 5.44 eV across c and 5.54 eV along c.", "Up to 12 eV, the mean ε₂, smoothed by 0.1 eV, has peaks of 1.2 at 6.1 eV, 3.4 at 8.0 eV and 4.9 at 9.7 eV."]}, "run_times": {"this_property": ["HSE06 single point with band energies (18 atoms, 12 k-points, bands at 5 k-points): 50 s on 16 vCPUs (Intel Xeon).", "r²SCAN+rVV10 single point with independent-particle optics (18 atoms, 48 k-points, 162 bands, k·p interpolation between the k-points): 53 s on 4 vCPUs (Intel Xeon).", "r²SCAN+rVV10 single point with independent-particle optics (18 atoms, 48 k-points, 1 k-point for the optics, 49 empty bands): 32 s on 4 vCPUs (Intel Xeon).", "Together these used 19 vCPU-minutes."]}}